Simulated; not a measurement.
{"formula": "Ba2GeTe2Se2", "space_group": "P2_1/m", "property": "relaxed structure and formation energy", "method": {"name": "r²SCAN+rVV10", "program": "dft", "known_error": "On compounds with a large volume per atom in our tests, it missed measured formation enthalpies by 0.06 eV per atom and volumes by 1.7% on average. Its competing phases and elements may have used any of our builds. Put on one zero, their energies agreed within 0.13 meV per atom in nine of ten, but about one magnetic run in fifty ended in another state."}, "notes": ["A learned potential took the relaxation's first steps, and DFT finished it. No distortion of lower symmetry was looked for, except any that an order of spins or orbitals brings, so the crystal may be unstable against one.", "The values with spin–orbit coupling rest on a further run, with no atom moved. All the others leave it out.", "The hull is built from a list of measured and predicted phases of these elements, in the same method. Most of those were relaxed by a learned potential and then loosely by DFT, which in a few left the potential's cell as it was.", "A label such as Ba1 counts that element's sites, in the structure's order.", "Our list of phases has no other structure of this formula, so none was compared.", "Without spin–orbit coupling, a narrow gap in r²SCAN+rVV10 of a compound of Sb, Te, Hg or Tl can be too wide as well as too narrow.", "With spin–orbit coupling a gap in r²SCAN+rVV10 is usually too narrow, so it needn't be nearer the real one than the gap without."], "structure": {"cell": {"a": 7.429, "b": 7.211, "c": 9.296, "beta": 108.36}, "sites": [["Ba", "2e", 0.219, 0.25, 0.0546], ["Ba", "2e", 0.2292, 0.25, 0.5568], ["Ge", "2e", 0.7856, 0.25, 0.1989], ["Te", "2e", 0.6062, 0.25, 0.3955], ["Te", "2e", 0.6144, 0.25, 0.9112], ["Se", "4f", 0.0039, 0.0041, 0.7458]], "relaxed_in": "r²SCAN+rVV10", "before_relaxation": {"source": "a calculated one from the Materials Project", "space_group": "P2_1/m", "cell": {"a": 7.564, "b": 7.288, "c": 9.494, "beta": 108.46}, "sites": [["Ba", "2e", 0.2137, 0.25, 0.0512], ["Ba", "2e", 0.2379, 0.25, 0.5597], ["Ge", "2e", 0.7887, 0.25, 0.203], ["Te", "2e", 0.5983, 0.25, 0.3887], ["Te", "2e", 0.6209, 0.25, 0.9177], ["Se", "4f", 0.0025, 0.0048, 0.7402]]}}, "values": {"formation_energy_eV_per_atom": -1.453, "energy_above_hull_meV_per_atom": 0, "cohesive_energy_eV_per_atom": 4.16, "band_gap_eV": 1.11, "gap_is_direct": true, "least_direct_gap_eV": 1.11, "density_g_per_cm3": 5.34, "volume_Å3_per_atom": 33.76, "magnetic_order": "none", "formation_energy_with_spin_orbit_eV_per_atom": -1.45, "band_gap_with_spin_orbit_eV": 1.0, "least_direct_gap_with_spin_orbit_eV": 1.0, "dimensions_of_bonding": 3, "is_polar": false, "nearest_neighbours_Å": {"Ge–Se": 2.36, "Ge–Te": 2.57, "Ba–Se": 3.3}, "neighbours": {"Ba1": "4 Se (2 at 3.32 and 2 at 3.39 Å) and 4 Te (1 at 3.55, 1 at 3.59 and 2 at 3.79 Å) [1 more Te at 4.26 Å]", "Ba2": "4 Se (2 at 3.30 and 2 at 3.35 Å) and 4 Te (1 at 3.57, 1 at 3.62 and 2 at 3.79 Å) [1 more Te at 4.39 Å]", "Ge": "2 Se at 2.36 Å and 2 Te at 2.57 and 2.58 Å [GeSe₂Te₂ tetrahedron, angles 102 to 123°]", "Te1": "1 Ge at 2.58 Å and 4 Ba (1 at 3.55, 1 at 3.57 and 2 at 3.79 Å)", "Te2": "1 Ge at 2.57 Å and 4 Ba (1 at 3.59, 1 at 3.62 and 2 at 3.79 Å)", "Se": "1 Ge at 2.36 Å and 4 Ba at 3.30 to 3.39 Å"}, "shortest_distances_of_other_pairs_Å": {"Ba–Ge": 3.86}, "lowest_mixture_of_other_formulas": [{"formula": "Ba2GeTeSe3", "space_group": "P2_1/m", "share_of_atoms": 0.667, "formation_energy_eV_per_atom": -1.528, "structure_is_from": "our own calculations"}, {"formula": "Ba2Ge2Te5", "space_group": "Pna2_1", "share_of_atoms": 0.143, "formation_energy_eV_per_atom": -1.027, "structure_is_from": "the Materials Project"}, {"formula": "Ba2GeTe5", "space_group": "Pnma", "share_of_atoms": 0.127, "formation_energy_eV_per_atom": -1.123, "structure_is_by_analogy": true}, {"formula": "BaTe", "space_group": "Fm-3m", "share_of_atoms": 0.064, "formation_energy_eV_per_atom": -2.114, "structure_is_from": "the Materials Project"}], "energy_above_that_mixture_meV_per_atom": -10}, "measured": ["Measured: volume 33.13 Å³/atom (diffraction)."], "notes_on_the_results": {"notes": ["Through its 4 Te and 4 Se, Ba1 shares faces with 2 Ba, edges with 6 Ba and 4 Ge, and corners with 6 Ba. Through its 4 Te and 4 Se, Ba2 shares faces with 2 Ba, edges with 6 Ba and 3 Ge, and corners with 6 Ba and 2 Ge. Through its 2 Te and 2 Se, Ge shares edges with 7 Ba, and corners with 2 Ba.", "The formation energy is relative to bcc Ba, diamond Ge, trigonal Te and trigonal Se.", "The relaxed crystal is itself among the listed phases, one from the Materials Project, and the Materials Project or the COD lists a sample in its space group.", "No moments survive from a start with parallel spins.", "The band gap is direct, at Γ. The conduction bands are as low at a point near k = (0.39, 0, 0.01), to within 0.01 eV. Here k is in the reciprocal axes of the conventional cell."]}, "run_times": {"relaxation_and_ground_state": ["r²SCAN+rVV10 single point, 2 runs (14 atoms): 12 s (18 k-points) and 31 s (24 k-points, spin-polarised) on 4 vCPUs (AMD EPYC).", "r²SCAN+rVV10 single point (14 atoms, 90 k-points): 13 s on 16 vCPUs (AMD EPYC).", "r²SCAN+rVV10 relaxation (14 atoms, 24 k-points, 7 steps): 13 s on 16 vCPUs (AMD EPYC).", "r²SCAN+rVV10 single point with band energies, 2 runs (14 atoms, 24 k-points): 8 s (bands at 22 k-points) and 12 s (bands at 75 k-points) on 16 vCPUs (AMD EPYC).", "r²SCAN+rVV10+SOC single point with band energies, 2 runs (14 atoms, 18 k-points): 20 s (bands at 14 k-points) and 22 s (with a search for the band edges over many further k-points) on 16 vCPUs (AMD EPYC).", "Together these used 26 vCPU-minutes."]}}